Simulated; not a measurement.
{"formula": "SrCaGa2N2", "space_group": "P4mm", "property": "lattice thermal conductivity", "of": {"temperature_K": 600}, "method": {"name": "the phonons' Boltzmann equation with three-phonon, four-phonon and isotope scattering but none by electrons, and wave-like tunnelling between branches, on forces from r²SCAN", "program": "The DFT code, phono3py 4.13 and FourPhonon 1.3, with our own scripts for the force constants", "known_error": "In our test on six metals, against the lattice's part in published calculations that have the electrons' scattering, three came within 15% and three were about 2 to 4 times too high, and four carbides and nitrides that we checked for their high values were 4 to 9 times too high."}, "notes": ["Sr and Ca are ordered here on sites with like surroundings, over which a real sample may mix them at random. The conductivity is the ordered model's. Scattering by disorder is left out, so the disordered alloy's may be several times lower, above all where it mixes unlike masses.", "The conductivity is a mean over directions, for the perfect lattice as it is at 0 K, whether or not that survives to this temperature.", "The force constants were fitted to the forces in 156 randomly displaced supercells, without the long-range forces of Born charges, which need a gap.", "In r²SCAN the crystal has no gap, or one of under 0.1 eV. Heat that electrons carry, which is most of a good metal's, is left out, and so is their scattering of phonons. In our test, InAs, InSb and black phosphorus, whose calculated gaps are under 0.1 eV, came within 13% of their measured conductivities. Cu, TiC and θ-TaN came within 15% of the lattice's part in published calculations that have that scattering, but W was 4 times as high. Al was about 2 to 3.5 times as high as published even without it. TiN, HfN, TaC and NbC, which were checked for their high values, were 4 to 9 times as high as published lattice parts.", "The strongest bonds set the cubic forces' share, which says little of a loosely held atom.", "The carriers' medians are weighted by the heat that each mode carries, and that of the free path needn't be the product of the other two. These medians follow whichever modes still carry the heat, so more scattering can raise them.", "Branches are counted from the lowest at each wavevector.", "The phonons' mesh has 2,023 wavevectors, and a listed mode's share of the heat is that of all its equivalent wavevectors together. The modes nearest Γ also stand for the longer waves that the mesh misses, so their shares, and those of the lowest frequencies, depend on the mesh. The four-phonon rates are sampled at random, so the lifetime and share of a mode that is scattered mostly that way can be far off.", "Tunnelling between branches is in the conductivity, and is left out of the shares of the heat and of the medians.", "An element's sites are numbered in the order in which the structure lists them.", "The heat capacity and the diffusivity too are the vibrations' alone.", "The supercells' electrons are smeared by 0.2 eV, which weakens any anomaly that comes from the Fermi surface.", "Wavevectors q are in the reciprocal axes of the conventional cell."], "caution": "Some of these results are doubtful; see the notes after them.", "values": {"conductivity_W_per_m_K": 1.2, "conductivity_by_axis_W_per_m_K": {"a": 1.4, "b": 1.4, "c": 0.84}, "isotopically_pure_conductivity_W_per_m_K": 1.2, "conductivity_in_100_nm_grains_W_per_m_K": 1.1, "conductivity_by_axis_within_one_100_nm_grain_W_per_m_K": {"a": 1.2, "b": 1.2, "c": 0.77}, "frequency_below_which_heat_is_carried_in_100_nm_grains_cm-1": {"50%": 94, "90%": 360}, "percent_of_heat_by_the_lowest_three_branches_in_100_nm_grains": 48, "lattice_thermal_diffusivity_mm2_per_s": 0.53, "isochoric_heat_capacity_MJ_per_m3_K": 2.3, "heat_carriers": {"median_free_path_nm": 2.5, "median_speed_km_per_s": 2.4, "median_lifetime_ps": 1.3, "percent_of_heat_capacity_that_carries_half_the_heat": 3.2}, "frequency_below_which_heat_is_carried_cm-1": {"50%": 81, "90%": 345}, "percent_of_heat_by_frequency_cm-1": {"0 to 50": 35, "50 to 100": 22, "100 to 150": 15, "150 to 200": 6, "200 to 250": 3, "250 to 300": 5, "300 to 350": 4, "350 to 400": 8, "over 400": 2}, "percent_of_heat_by_branch": {"1": 12, "2": 26, "3": 16, "4": 2, "5": 12, "6": 3, "7 to 18": 30}, "modes_that_carry_the_most_heat": [{"branch": 2, "at": "q = (1/17, 1/17, 0)", "equivalent_wavevectors": 4, "frequency_cm-1": 23, "speed_km_per_s": 2.9, "lifetime_ps": 62, "percent_of_heat": 6.2}, {"branch": 3, "at": "q = (1/17, 0, 0)", "equivalent_wavevectors": 4, "frequency_cm-1": 27, "speed_km_per_s": 5.0, "lifetime_ps": 13, "percent_of_heat": 4.4}, {"branch": 2, "at": "q = (1/17, 0, 1/7)", "equivalent_wavevectors": 8, "frequency_cm-1": 28, "speed_km_per_s": 3.6, "lifetime_ps": 9.1, "percent_of_heat": 3.0}, {"branch": 3, "at": "q = (0, 0, 1/7)", "equivalent_wavevectors": 2, "frequency_cm-1": 40, "speed_km_per_s": 6.2, "lifetime_ps": 7.1, "percent_of_heat": 2.2}, {"branch": 3, "at": "q = (1/17, 0, 1/7)", "equivalent_wavevectors": 8, "frequency_cm-1": 43, "speed_km_per_s": 5.3, "lifetime_ps": 3.0, "percent_of_heat": 2.2}, {"branch": 2, "at": "q = (1/17, 1/17, 1/7)", "equivalent_wavevectors": 8, "frequency_cm-1": 34, "speed_km_per_s": 3.3, "lifetime_ps": 5.4, "percent_of_heat": 1.3}, {"branch": 1, "at": "q = (1/17, 1/17, 1/7)", "equivalent_wavevectors": 8, "frequency_cm-1": 28, "speed_km_per_s": 2.7, "lifetime_ps": 8.2, "percent_of_heat": 1.3}, {"branch": 2, "at": "q = (2/17, 1/17, 1/7)", "equivalent_wavevectors": 16, "frequency_cm-1": 43, "speed_km_per_s": 3.3, "lifetime_ps": 2.9, "percent_of_heat": 1.2}], "heat_capacity_weighted_anharmonic_linewidth_percent_of_frequency": 6.7, "that_linewidth_without_four_phonon_scattering_percent": 4.0, "cubic_forces_at_classical_thermal_displacements_percent_of_harmonic": 26, "four_phonon_percent_of_heat_carrying_phonons_scattering": 36, "tunnelling_percent_of_conductivity": 16}, "structure": {"cell": {"a": 3.691, "c": 7.627}, "sites": [["Sr", "1a", 0, 0, 0], ["Ca", "1b", 0.5, 0.5, 0.3066], ["Ga", "1a", 0, 0, 0.5709], ["Ga", "1b", 0.5, 0.5, 0.7326], ["N", "1a", 0, 0, 0.3299], ["N", "1b", 0.5, 0.5, 0.9745]], "relaxed_in": "r²SCAN", "starting_structure": "a calculated one from the Open Quantum Materials Database"}, "ground_state": {"method": "r²SCAN", "program": "dft", "energy_above_hull_meV_per_atom": 50, "magnetic_order": "none"}, "notes_on_the_results": {"notes": ["The conductivity would be 60% higher without four-phonon scattering, and 3% lower in the relaxation-time approximation.", "Our own correction for the longest sound waves, which phono3py's mesh samples poorly, gives 7% of the conductivity.", "The grains' walls are taken to scatter every phonon. The conductivity in grains includes 0.20 W/(m K) of tunnelling, which was calculated again with the walls' scattering added to the modes' widths. The values by axis within one grain include tunnelling.", "Tunnelling isn't calculated again for the mean values without four-phonon scattering and with one isotope of each element, but is held at 0.20 W/(m K).", "By the fitted force constants, the lowest optical mode at Γ is 76 cm⁻¹, moving the atoms mostly perpendicular to c, with 81% of its kinetic energy on Ga (56% on Ga1 and 25% on Ga2) and 12% on Sr; and the lowest mode of the waves that double the cell, at Z, is 41 cm⁻¹, moving the atoms mostly perpendicular to c, with 43% of its kinetic energy on Ga (25% on Ga2 and 18% on Ga1), 36% on Sr and 13% on Ca. A mode can be low because its atoms are heavy, so these shares needn't show which atom is held most loosely.", "At 600 K its phonons are strongly damped. Heat then also shifts their frequencies, which is left out, and can change the value by a third or more.", "A separate calculation of its harmonic spectrum, by frozen waves, found no imaginary mode at its own wavevectors."]}, "run_times": {"this_property": ["Drawing of randomly displaced supercells: 1 s on 4 vCPUs (AMD EPYC).", "r²SCAN single point, 148 runs: from 7 s (24 atoms, 36 k-points) to 35 s (30 atoms, 100 k-points) on 16 vCPUs (AMD EPYC), summing to 33 min.", "r²SCAN single point, 12 runs (18 atoms, 45 k-points): 17 to 22 s each on 4 vCPUs (AMD EPYC), summing to 3.8 min.", "phono3py and FourPhonon, phonon Boltzmann transport with three-phonon scattering and randomly sampled four-phonon processes, after a fit of force constants to given forces (6 atoms, 2,023 three-phonon q-points): 5.7 min on 16 vCPUs (AMD EPYC).", "Together these used 11 vCPU-hours."]}}